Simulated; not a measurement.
{"formula": "Ca6GaN5", "space_group": "P6_3/mcm", "property": "point defect", "of": {"defect": "Si on Ga's site"}, "method": {"name": "HSE06 supercell at one k-point, with the atoms held where r²SCAN left them after a search in PBEsol, and corrected for its size", "program": "VASP 6.6.1, with our DFT code for the band gap and the permittivities, and pydefect 0.10.1 for the correction"}, "notes": ["Charges from +1 to −1 were calculated, in a supercell of 72 atoms whose images lie 10.9 Å apart. There, at one mean-value k-point, away from Γ, VASP relaxed ten defect structures with PBEsol, and then, with r²SCAN, the best at each charge that the defect held. A relaxation stops, often at its first step in the second functional, once it is predicted to gain under 4 meV more in the first or 8 meV in the second, and that gain is counted. One that runs out of steps may have up to 50 meV left. The size correction (after Kumagai and Oba) uses a static permittivity of 13.4 to 14.7 by axis.", "Only the nearest neighbours are listed, so longer bonds may be left out.", "A shallow level's depth isn't the hybrid's own, since the model takes its mass and permittivity from the study in r²SCAN."], "caution": "Some of these results are doubtful; see the notes after them.", "values": {"host_band_gap_eV": 1.63, "stable_charges": [1, 0], "transition_levels": [{"charges": "+1/0", "above_valence_band_eV": 1.6, "below_conduction_band_eV": 0.03, "kind": "shallow donor"}]}, "structure": {"cell": {"a": 6.287, "c": 12.131}, "sites": [["Ca", "12k", 0.4099, 0, 0.1228], ["Ga", "2a", 0, 0, 0.25], ["N", "4d", "1/3", "2/3", 0], ["N", "6g", 0.7036, 0, 0.25]], "relaxed_in": "r²SCAN", "starting_structure": "a calculated one from the Materials Project"}, "ground_state": {"method": "r²SCAN", "program": "our DFT code", "energy_above_hull_meV_per_atom": 0, "magnetic_order": "none"}, "notes_on_the_results": {"notes": ["VASP then ran HSE06 on two of the defect's structures and on the perfect cell, with the atoms held. Those are the states that were stable in r²SCAN or might become so, and the hybrid hasn't tested any other charge. The valence-band top is the perfect cell's highest level, moved by r²SCAN's step from its k-point to the true top, and the gap of 1.6 eV is HSE06's by our DFT code.", "As the Fermi level rises through the gap, the defect's charge goes from +1 to 0. (+1/0) is shallow: no deeper state of its electron was found, and a hydrogen-like model with a calculated band mass of 0.39 free-electron masses binds it by roughly 0.026 eV. No negative state was found to be stable in the gap.", "Counting from the valence-band top, the study from r²SCAN's energies, in the same gap, has (+1/0) shallow, about 0.026 eV from the conduction-band bottom by a hydrogen-like model.", "At a charge of +1, it has 3 N at 1.69 Å, where Ga had 3 N at 1.86 Å.", "In HSE06 some of the charge is in a band at a charge of 0, so that state is left out.", "At a charge of −1 the extra electrons spread widely from each of the search's usual starting structures that settled in PBEsol, whose conduction band lies too low. So four distorted starting structures were relaxed again at a k-point where that band lies 0.57 eV higher. None gave a settled structure with those electrons localised in the gap. A DX centre isn't ruled out.", "These further numbers aren't settled. A state at a charge of 0 isn't counted, since some of the charge is in a band. If it is counted, then by HSE06's own states, at +1 and 0, (+1/0) lies 0.09 eV inside the conduction band. The energy of so spread an electron depends on the cell. At its one k-point, the perfect crystal's lowest empty level lies 0.45 eV above the conduction-band bottom, and the electron gains up to 0.11 eV by exchange with itself.", "The remaining notes are on the crystal's structure and ground state.", "At its size, the gap in r²SCAN is typically 20 to 40% too narrow, by our tests, and can be under half the real one."], "on_the_method": {"known_error": "Twenty donors' levels were 0.13 eV from measured ones on average, but the eight deeper than 0.1 eV were 0.3 off and the worst 1.2."}}, "run_times": {"this_property": ["Our DFT code, r²SCAN single point (24 atoms, 32 k-points): 11 s on 4 vCPUs (AMD EPYC).", "Our DFT code, HSE06 single point with band energies (24 atoms, 75 k-points, bands at 1 k-point): 2.5 min on 16 vCPUs (AMD EPYC).", "Our DFT code, r²SCAN single point with band energies (24 atoms, 75 k-points, bands at 4 k-points): 15 s on 4 vCPUs (AMD EPYC).", "Our DFT code, r²SCAN DFPT Γ-point phonons, permittivity and Born charges with their ground state (24 atoms, 75 k-points, further k-points of its own for the field's response): 82 s on 16 vCPUs (AMD EPYC).", "pydefect, finite-size charge corrections, 10 runs: 2 to 3 s each on 4 vCPUs, summing to 24 s.", "Its runs, timed or not, include those on the perfect crystal, and the semilocal search for the defect's structures."]}}